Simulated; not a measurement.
{"formula": "V9Sb7O32", "space_group": "P-1", "property": "Mössbauer parameters", "of": {"nucleus": "121Sb"}, "method": {"name": "r²SCAN", "program": "dft", "known_error": "In our tests its isomer shifts missed 16 measured ones by 0.5 mm/s on average, and its quadrupole couplings missed 83 measured ones of various elements, three of them Sb's, by 10% in the median."}, "notes": ["The parameters are for atoms at rest. Velocities are for the γ ray of 37.13 keV. They are calculated without the U, on the structure and in the magnetic order that r²SCAN+U gave. The coupling is eQVzz, for the ground level's tabulated quadrupole moment Q of −543 mb (Stone, IAEA, INDC(NDS)-0833, 2021). A site's number counts its element's sites in the structure's order.", "The hyperfine field rests on the calculated magnetic order, leaves out its orbital and dipolar parts, and isn't given as a value. At Sb in Pd₂MnSb it was 15% too large (Phys. Rev. C 13, OSTI 7362589).", "The isomer shift is against InSb, from the density at the nucleus by a straight line that is fitted to the measured shifts of 16 sites. In our tests that line put InSb itself at +0.47 mm/s, and not at zero. How well it ranks similar crystals hasn't been tested.", "Spin–orbit coupling is left out, which can move the gradients at and beside Sb. In our tests it moved some heavy elements' by next to nothing, and Bi's in Bi₂Se₃ by over half.", "The gradients are those of the magnetic state, whose order, uneven filling of the orbitals or slight distortion can give a site a gradient or an asymmetry that the structure's symmetry forbids.", "Where the asymmetry is near 1, the signs and Vzz's axis say little.", "The remaining notes are on the crystal's structure and ground state.", "In our tests on oxides, the gap in r²SCAN with a U missed measured ones by 0.5 eV on average, and was about as often too wide as too narrow.", "r²SCAN+U can choose the wrong magnetic order, or give one to a crystal that really has none."], "caution": "Some of these results are doubtful; see the notes after them.", "values": {"sites": {"Sb1": {"isomer_shift_mm_per_s": 7.53, "quadrupole_coupling_mm_per_s": 3.41, "Vzz_1e21_V_per_m2": -7.78, "asymmetry": 0.36, "Vzz_axis": "towards a neighbouring O", "contact_hyperfine_field_T": null}, "Sb2": {"isomer_shift_mm_per_s": 7.41, "quadrupole_coupling_mm_per_s": -2.49, "Vzz_1e21_V_per_m2": 5.68, "asymmetry": 0.86, "Vzz_axis": "at 79° to its shortest bond (to O)", "contact_hyperfine_field_T": null}, "Sb3": {"isomer_shift_mm_per_s": 7.27, "quadrupole_coupling_mm_per_s": -2.55, "Vzz_1e21_V_per_m2": 5.83, "asymmetry": 0.62, "Vzz_axis": "at 88° to its shortest bond (to O)", "contact_hyperfine_field_T": null}, "Sb4": {"isomer_shift_mm_per_s": 7.61, "quadrupole_coupling_mm_per_s": -3.21, "Vzz_1e21_V_per_m2": 7.33, "asymmetry": 0.43, "Vzz_axis": "at 90° to its shortest bond (to O)", "contact_hyperfine_field_T": null}}, "mean_isomer_shift_mm_per_s": 7.44}, "structure": {"cell": {"a": 4.598, "b": 7.681, "c": 15.139, "alpha": 102.49, "beta": 90.28, "gamma": 89.75}, "sites": [["V", "1a", 0, 0, 0], ["V", "2i", -0.0063, 0.7501, 0.2492], ["V", "2i", 0.0075, 0.1253, 0.371], ["V", "2i", 0.4989, 0.5634, 0.6891], ["V", "2i", 0.4991, 0.6874, 0.0626], ["Sb", "1g", 0, 0.5, 0.5], ["Sb", "2i", -0.0007, 0.3794, 0.1229], ["Sb", "2i", 0.4994, 0.9433, 0.8127], ["Sb", "2i", 0.5017, 0.1863, 0.5666], ["O", "2i", 0.1905, 0.6352, 0.6112], ["O", "2i", 0.2021, 0.7573, 0.987], ["O", "2i", 0.189, 0.5118, 0.234], ["O", "2i", 0.1941, 0.8899, 0.3611], ["O", "2i", 0.1937, 0.017, 0.7394], ["O", "2i", 0.2117, 0.3894, 0.8658], ["O", "2i", 0.192, 0.1398, 0.1103], ["O", "2i", 0.2028, 0.2657, 0.4875], ["O", "2i", 0.3006, 0.822, 0.1695], ["O", "2i", 0.3057, 0.7055, 0.8033], ["O", "2i", 0.3076, 0.3242, 0.675], ["O", "2i", 0.3041, 0.9486, 0.5482], ["O", "2i", 0.3028, 0.5793, 0.4243], ["O", "2i", 0.3056, 0.4525, 0.047], ["O", "2i", 0.3104, 0.0788, 0.9259], ["O", "2i", 0.3084, 0.1982, 0.2959]], "relaxed_in": "r²SCAN+U (U = 1 eV on V)", "starting_structure": "a calculated one from the Alexandria database"}, "ground_state": {"method": "r²SCAN+U", "program": "dft", "energy_above_hull_meV_per_atom": 4, "magnetic_order": "antiferromagnetic"}, "notes_on_the_results": {"notes": ["At Sb1 the calculation gives a contact hyperfine field of zero.", "At Sb2 the calculation gives a contact hyperfine field of size 17.7 T.", "At Sb3 the calculation gives a contact hyperfine field of size 8.3 T.", "At Sb4 the calculation gives a contact hyperfine field of size 20.1 T.", "By Löwdin's projections, Sb1's valence shell holds 1.01 s and 1.74 p electrons, of which the p orbital along the axis of Vzz holds 0.58 electrons, and the two across it 0.58 each on average; Sb3's valence shell holds 1.02 s and 1.74 p electrons, of which the p orbital along the axis of Vzz holds 0.57 electrons, and the two across it 0.58 each on average; Sb4's valence shell holds 1.01 s and 1.74 p electrons, of which the p orbital along the axis of Vzz holds 0.57 electrons, and the two across it 0.59 each on average. These counts move charge from anions to cations, so they compare only between sites with like neighbours, and to about 0.03 electron. In our tests an imbalance of under 0.2 electron followed the gradient poorly. In a few test crystals an s electron was worth about −19 mm/s of shift, and a p electron +1.", "By the DFT code in r²SCAN the crystal is a metal, with moments of up to 1.51 μB, so these values are of another state than the DFT code's in r²SCAN+U.", "The remaining notes are on the crystal's structure and ground state.", "The electrons with a U may settle in several states, and this is the lowest that a search found in this cell."]}, "run_times": {"this_property": ["r²SCAN single point (96 atoms, 12 k-points, spin-polarised): 6.1 min on 16 vCPUs (AMD EPYC).", "r²SCAN single point, 2 runs (96 atoms, 108 k-points, spin-polarised): 27 to 30 min each on 32 vCPUs (Intel Xeon).", "r²SCAN single point with electric field gradients, 2 runs (96 atoms, spin-polarised): 22 min (108 k-points) and 24 min (64 k-points) on 32 vCPUs.", "Together these used 56 vCPU-hours."]}}